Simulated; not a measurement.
{"formula": "Ti2Cu3Si", "space_group": "P6_3/mmc", "property": "a calculation that gave no result", "of": {"calculation": "magnetocrystalline anisotropy", "settings": {"functional": "r2SCAN", "self-consistent": false}}, "method": {"name": "magnetocrystalline anisotropy, for the crystal as relaxed in r²SCAN", "program": "dft"}, "notes": ["The remaining notes are on the crystal's structure and ground state.", "r²SCAN can give a metal moments that are too large, or that the real one lacks, and can choose the wrong order."], "structure": {"cell": {"a": 4.868, "c": 7.753}, "sites": [["Ti", "4f", "1/3", "2/3", 0.0603], ["Cu", "6h", 0.8307, 0.6614, 0.25], ["Si", "2a", 0, 0, 0]], "relaxed_in": "r²SCAN", "starting_structure": "a calculated one from the Alexandria database"}, "ground_state": {"method": "r²SCAN", "program": "dft", "energy_above_hull_meV_per_atom": 11, "magnetic_order": "ferromagnetic"}, "notes_on_the_results": {"notes": ["The anisotropy is not settled, since the spins' response to spin–orbit coupling could not be solved."]}, "run_times": {"this_calculation": ["r²SCAN single point with force-theorem magnetic anisotropy, stopped by an error (12 atoms, 320 k-points, spin-polarised): 33 s on 16 vCPUs (Intel Xeon)."]}}